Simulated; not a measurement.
{"formula": "La4Ni3O10", "space_group": "Cmce", "property": "relaxed structure and ground state", "method": {"name": "r²SCAN+rVV10", "program": "dft", "in_general": "The crystal is relaxed with density functional theory in a plane-wave PAW code, using r²SCAN+rVV10, with spin. That is r²SCAN, a meta-GGA functional, with the nonlocal rVV10 term for dispersion forces. DFT starts from a learned potential's guess (PET-MAD or PET-OMat) where that lies near the starting structure, and from the starting structure too where the guess goes far. A few collinear magnetic orders are tried wherever a moment survives, and the relaxation keeps the starting symmetry unless such an order lowers it. All this is at 0 K, for perfectly ordered crystals, without zero-point energy, spin–orbit coupling or a Hubbard U.", "caveats": ["The ground state's runs didn't search the filling of the open d or f shell, so a state of lower energy, perhaps with a gap, may have been missed."]}, "values": {"volume_Å3_per_atom": 12.05, "density_g_per_cm3": 7.23, "formation_energy_eV_per_atom": -2.761, "cohesive_energy_eV_per_atom": 6.3, "band_gap_eV": 0.0, "magnetic_order": "ferromagnetic", "net_spin_moment_μB_per_formula_unit": 4.0, "largest_atomic_spin_moment_μB": 1.29}, "structure": {"cell": {"a": 5.39, "b": 27.774, "c": 5.475}, "sites": [["La", "8f", 0, 0.0676, 0.4989], ["La", "8f", 0, 0.1986, 0.4906], ["Ni", "4a", 0, 0, 0], ["Ni", "8f", 0, 0.1387, 0.9984], ["O", "8e", 0.25, 0.0093, 0.25], ["O", "8e", 0.25, 0.1325, 0.25], ["O", "8e", 0.25, 0.3542, 0.25], ["O", "8f", 0, 0.0676, 0.9401], ["O", "8f", 0, 0.2161, 0.0376]], "relaxed_in": "r²SCAN+rVV10", "starting_structure": "a measured one from the Crystallography Open Database", "before_relaxation": {"space_group": "Cmce", "cell": {"a": 5.413, "b": 27.96, "c": 5.462}, "sites": [["La", "8f", 0, 0.0674, 0.4985], ["La", "8f", 0, 0.1997, 0.4908], ["Ni", "4a", 0, 0, 0], ["Ni", "8f", 0, 0.138, 0.9963], ["O", "8e", 0.25, 0.0057, 0.25], ["O", "8e", 0.25, 0.1338, 0.25], ["O", "8e", 0.25, 0.3549, 0.25], ["O", "8f", 0, 0.0689, 0.9553], ["O", "8f", 0, 0.2147, 0.0301]]}}, "measured": ["Measured at an unlisted temperature: a = 5.413 Å, b = 27.960 Å and c = 5.462 Å (Ling et al., Journal of Solid State Chemistry 152, 517, 2000; COD 1521522). The relaxed volume is 0.8% smaller. In the measured cell, the relaxed fractional coordinates put every atom within 0.11 Å of its measured place."], "notes_on_the_results": {"notes": ["Relaxed La₄Ni₃O₁₀: space group Cmce, 34 atoms in the primitive cell, 12.05 Å³ per atom, 7.23 g/cm³", "Neighbours: La1 has 11 O at 2.42 to 2.90 Å [1 more O at 3.06 Å]. La2 has 9 O at 2.38 to 3.03 Å. Ni1 has 6 O (2 at 1.91 and 4 at 1.94 Å) [NiO₆ octahedron]. Ni2 has 6 O at 1.92 to 2.16 Å [NiO₆ octahedron, uneven bonds]. O1 and O3 have 2 Ni at 1.92 to 1.94 Å (165 to 168° apart) and 4 La (2 at 2.45 to 2.51 and 2 at 2.88 to 2.90 Å). O2 has 2 Ni at 1.93 Å (170° apart) and 4 La at 2.63 Å. O4 has 2 Ni at 1.91 and 2.00 Å (161° apart) and 3 La (1 at 2.42 and 2 at 2.72 Å). O5 has 1 Ni at 2.16 Å and 5 La at 2.38 to 3.03 Å. The shortest La–Ni distance is 3.17 Å, La–La 3.64 Å and Ni–Ni 3.83 Å.", "DFT ends in this structure both from the starting structure and from a learned potential's guess.", "Formation energy: −2.761 eV per atom, from double hcp La (space group P6_3/mmc), ferromagnetic fcc Ni (space group Fm-3m) and O₂ molecules.", "Magnetism: undecided, since the lowest states are too close to rank with confidence. One has opposed spins and no net moment, and the results here are for another, which is ferromagnetic, with a net moment of 4.00 μB per formula unit (μ₀M = 0.227 T). The pairs that O bridges at over 140° are Ni–O–Ni at 3.84 Å (161 to 170°). The moments within atomic spheres, whose radii are about 0.4 of each atom's shortest bond and so grow with it, are Ni1 0.99, Ni2 1.29, O5 0.06 μB.", "No state is clearly lower than this one, of those found from 23 collinear starts. On the structure relaxed from parallel spins, rougher runs with fewer k-points give the states these energies in meV per Ni, by the share of pairs that are opposed: none of Ni2–Ni2 at 3.83 Å, none of Ni1–Ni1 at 3.84 Å, none of Ni1–Ni2 at 3.85 Å and all of Ni2–Ni2 at 6.74 Å, −0.1; parallel, 0; half of Ni2–Ni2 at 3.83 Å, half of Ni1–Ni1 at 3.84 Å, none of Ni1–Ni2 at 3.85 Å and all of Ni2–Ni2 at 6.74 Å, +5.8. With the full k-points, and relaxed only where that promised a gain, the best other state lies 0.1 meV per Ni lower. That is within these runs' error, and here parallel spins are shown. The list leaves out further states, from +7.5 up.", "Band gap (r²SCAN+rVV10): none, so it is a metal. The density of states at the Fermi level, averaged over about 0.1 eV, is 0.11 per eV per atom. Its spin polarisation is 100%, in favour of the majority spin. It is a half-metal: the minority spin has a gap of 1.21 eV, with the Fermi level 0.76 eV above the gap's lower edge."]}, "run_times": {"this_calculation": ["The learned potential PET-OMat, first guess at the structure, which DFT may not use (34 atoms): 14 s on 4 vCPUs (AMD EPYC).", "r²SCAN+rVV10 single point, 26 runs: from 10 s (34 atoms, 20 k-points, spin-polarised) to 3.3 min (34 atoms, 240 k-points, spin-polarised) on 16 vCPUs, summing to 24 min.", "r²SCAN+rVV10 relaxation, 4 runs (34 atoms, spin-polarised): from 62 s (40 k-points, 6 steps) to 1.8 min (243 k-points, 5 steps) on 16 vCPUs, summing to 5.8 min.", "r²SCAN+rVV10 single point, 4 runs (spin-polarised, light settings): from 86 s (34 atoms, 60 k-points) to 2.1 min (68 atoms, 30 k-points) on 16 vCPUs, summing to 6.7 min.", "r²SCAN+rVV10 single point (68 atoms, 30 k-points, spin-polarised, light settings): 16 min on 32 vCPUs (Intel Xeon).", "r²SCAN+rVV10 relaxation (34 atoms, 100 k-points, spin-polarised, 14 steps): 27 min on 16 vCPUs (AMD EPYC).", "r²SCAN+rVV10 single point with band energies, 2 runs (34 atoms, 240 k-points, spin-polarised): 1.8 min (bands at 123 k-points) and 3.3 min (bands at 8 k-points) on 16 vCPUs.", "Together these used 27 vCPU-hours."]}}